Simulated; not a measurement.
{"formula": "Sm2O3", "space_group": "Ia-3", "property": "electronic permittivity and Born charges", "method": {"name": "HSE06 perturbation theory, with the ions held, on the structure from r²SCAN", "program": "our DFT code", "known_error": "In our tests of HSE06 on 19 crystals without moments, the electronic permittivity was typically 2% from the measured one, and at worst 35% too low, but no tested crystal had 4f in the core."}, "notes": ["The indices and the reflectance, at normal incidence, hold well below the gap and above the vibrations, and the polarisability is by Clausius and Mossotti's relation.", "Tensors have x along a and y in the plane of a and b, and a Born tensor is that of the atom at its site's listed position, with a row for each direction of the field. An element's sites are numbered in the structure's order.", "The structure's stability wasn't tested in HSE06.", "The remaining notes are on the crystal's structure and ground state.", "Sm is calculated as trivalent, with its 4f electrons held in the core, so their moment and levels are left out. Its PAW file is pslibrary's, regenerated with an added f projector that was set by agreement with VASP.", "Sm's empty 4f level may really lie below the conduction band, and narrow the gap.", "The gap in r²SCAN is usually too narrow, unless a real 4f level lies inside it."], "values": {"electronic_permittivity": 3.68, "refractive_index": 1.92, "principal_refractive_indices": [1.919, 1.919, 1.919], "birefringence": 0.0, "reflectance_below_the_gap": 0.099, "electronic_polarisability_Å3_per_formula_unit": 9.21, "electronic_permittivity_tensor": [[3.68, 0, 0], [0, 3.68, 0], [0, 0, 3.68]], "born_charges_e": [{"site": "Sm1", "mean": 3.9, "tensor": [[3.9, -0.52, -0.47], [-0.47, 3.9, -0.52], [-0.52, -0.47, 3.9]]}, {"site": "Sm2", "mean": 3.73, "tensor": [[3.55, 0, 0], [0, 3.64, 0.35], [0, 0.4, 3.99]]}, {"site": "O", "mean": -2.51, "tensor": [[-2.43, 0, 0.25], [0.04, -2.35, -0.27], [0.21, -0.17, -2.77]]}]}, "structure": {"cell": {"a": 10.933}, "sites": [["Sm", "8a", 0, 0, 0], ["Sm", "24d", 0.2814, 0, 0.25], ["O", "48e", 0.0998, 0.1408, 0.6289]], "relaxed_in": "r²SCAN", "starting_structure": "a calculated one from the Materials Project"}, "ground_state": {"method": "r²SCAN", "program": "our DFT code", "energy_above_hull_meV_per_atom": 0, "magnetic_order_without_4f_moments": "none"}, "run_times": {"this_property": ["Our DFT code, HSE06 single point (40 atoms, 2×2×2 k-mesh): 1.8 min on 16 vCPUs (Intel Xeon).", "Our DFT code, HSE06 DFPT permittivity and Born charges with their ground state (40 atoms, 2×2×2 k-mesh): 4.7 min on 32 vCPUs (Intel Xeon).", "Together these used 3.0 vCPU-hours."]}}